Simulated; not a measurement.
{"formula": "BiRuS", "space_group": "P2_1/c", "property": "orbital make-up of the electronic states", "method": {"name": "r²SCAN, with Löwdin's projections of the states", "program": "our DFT code", "known_error": "In our tests on 61 crystals, our DFT code and VASP agreed within 0.05 eV on a centre and 1 point on a share nine times in ten, but another choice of orbitals often changes a share by 10 to 60% of itself, and typically moves a centre by 0.1 eV, or by 0.3 for an early metal's d and 0.7 for a metal's p."}, "notes": ["Our DFT code projects the states on free atoms' orbitals, made orthogonal by Löwdin's method, and our own script averages over energy, so counts and shares are approximate.", "A shell's centre is the mean energy of the middle 80% of its filled states, over all its element's atoms, and its marks are the means around their 10% and 90% points. Its count includes its share of the bonds, so a formally empty shell has one too.", "Energies are from the valence-band top, and states are counted down to −12 eV, or −17 for Bi 6s, Bi 6p and S 3p. A shell may have gaps between its marks, so its centre is a mean and needn't be a level. Weight in a distant band can pull a mark far out, and the centre too.", "The shares of the highest filled and the lowest empty state are means over any states that are degenerate with them. Those within 0.3 eV can differ, since a flatter band nearby can outweigh that state.", "The rest of the states lies in shells that aren't named, such as most elements' outer s, or in no orbital, as between the atoms. Most metals' empty p shells aren't projected on, so their neighbours' counts and shares take in part of that weight.", "These states are calculated without spin–orbit coupling, which would split Bi 6p.", "The remaining notes are on the crystal's structure and ground state.", "Without spin–orbit coupling, the gap in r²SCAN of a compound of Pb, Bi or Po can be far wider than the real one, as it is in PbTe and Bi₂Te₃."], "structure": {"cell": {"a": 6.388, "b": 6.267, "c": 6.367, "beta": 111.98}, "sites": [["Bi", "4e", 0.1489, 0.1317, 0.3689], ["Ru", "4e", 0.3056, 0.52, 0.3053], ["S", "4e", 0.3571, 0.6352, 0.6742]], "relaxed_in": "r²SCAN", "starting_structure": "a guess, made by putting other elements into another crystal's structure, and relaxing or resizing it with learned potentials"}, "values": {"filled_shells": {"Bi 6s": {"electrons_per_atom": 1.8, "centre_eV": -10.9, "lower_mark_eV": -12.4, "upper_mark_eV": -7.0}, "Bi 6p": {"electrons_per_atom": 3.0, "centre_eV": -3.01, "lower_mark_eV": -7.4, "upper_mark_eV": -0.7}, "Ru 4d": {"electrons_per_atom": 7.3, "centre_eV": -2.35, "lower_mark_eV": -5.5, "upper_mark_eV": -0.6}, "S 3p": {"electrons_per_atom": 4.3, "centre_eV": -4.7, "lower_mark_eV": -6.3, "upper_mark_eV": -1.6}}, "shares_within_0.3_eV_of_the_valence_band_top_percent": {"Ru 4d": 57, "Bi 6p": 22, "S 3p": 16, "Bi 6s": 1, "the rest": 5}, "shares_within_0.3_eV_of_the_conduction_band_bottom_percent": {"Ru 4d": 58, "Bi 6p": 13, "S 3p": 10, "Bi 6s": 7, "the rest": 11}, "shares_of_the_highest_filled_state_percent": {"Ru 4d": 53, "Bi 6p": 25, "S 3p": 18, "the rest": 4}, "shares_of_the_lowest_empty_state_percent": {"Ru 4d": 65, "S 3p": 9, "Bi 6p": 8, "Bi 6s": 7, "the rest": 12}}, "ground_state": {"method": "r²SCAN", "program": "our DFT code", "energy_above_hull_meV_per_atom": 0, "magnetic_order": "none"}, "run_times": {"this_property": ["Our DFT code, r²SCAN single point with density of states (12 atoms, 5×5×5 k-mesh, 900-point k-mesh for the density of states): 26 s on 16 vCPUs (AMD EPYC)."]}}